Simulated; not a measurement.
{"film": "amorphous La₂Hf₂O₇", "guest": "Ni", "method": "Plane-wave PAW DFT in our DFT code, at Γ, in fixed periodic cells with one added atom of the guest. Many starts were proposed by a learned potential, and r²SCAN found every structure here, with a cutoff of 330 eV, coarse grids and a held total spin. Energies are single points at those structures, with a free spin and the program's search for lower electronic states, in r²SCAN, r²SCAN+rVV10 and PBEsol at 570 eV, and in HSE06 and DD-PBE0 at 510 eV. (The cutoffs are smooth, and the program's warnings quote their upper ends, 10% higher.) Another method may prefer another site, spin or path than r²SCAN's. DD-PBE0 is PBE0 with 1/ε∞ of exact exchange, here 0.24. A full shell with a wide gap was tested for a magnetic state only in r²SCAN. There is no spin–orbit coupling, and no thermal or zero-point term. A cell's highest filled and lowest empty Kohn–Sham levels are given where they lie at the guest, shifted for its images, which can put them outside the gap.", "cells": "The film is modelled by 6 periodic cells, with no surface, which were chosen from 8 for a low energy and a wide gap. First the learned potential PET-MAD-S 1.6 quenched them from the melt at a median rate of about 80 K/ps, with springs to keep hot anions from pairing. r²SCAN, in an earlier build of our DFT code, then aged each by keeping whichever of over 100 local disturbances lowered it, and r²SCAN+rVV10 relaxed it to zero stress. This record uses 2 of them.", "check_against_measurements": "We found no measured energy of solution or charge level to check these against. Ten ions' bonds in silica, two silicate glasses and As₂Se₃ were a mean of 3.7% from those in X-ray absorption, and mostly too long, which missed our mark of 3%. The measured ions have compensating charges nearby, which these lack, and six are in a glass of another composition.", "known_errors": "Cells scatter by a median 0.14 eV, and in 10 trials another seed's first search moved the stablest energy by a mean of 0.15 eV (each about 6% of a typical one), and at worst by 0.65 eV. In cells four times as large, 9 energies at charge +1 moved by a mean of 0.02 eV (about 1%), 16 at +2 by 0.10 eV (2%), and 10 at higher charges by 0.25 eV (5%), and at worst by 0.53 eV. About a tenth of charged sites have a potential that is centred away from the guest, and can be further off. VASP's r²SCAN, at the same structures, differed from 21 energies of solution by a mean of 0.04 eV (1.5%). A search twice as hard found a site over 0.1 eV lower for 16 of 81 charges, and ended that much higher for 3. Real films have rarer and deeper sites, and other defects, than a few small cells do, and their density may differ.", "film_alone": {"atoms_in_a_cell": {"Hf": 20, "La": 20, "O": 70}, "density_g_per_cm3": 7.73, "r²SCAN_permittivity_at_Γ_as_a_median_of_three_cells": {"static": 21.91, "optical": 4.13}, "gap_at_Γ_eV": {"r²SCAN": 4.1, "r²SCAN+rVV10": 4.03, "PBEsol": 3.6, "HSE06": 5.19, "DD-PBE0": 5.84}}, "definitions": "An energy of solution is that of moving one atom from its own crystal (ferromagnetic fcc Ni, relaxed in each semilocal method on a dense mesh), or from the vacuum, to the lowest site found in a cell. Any electrons go to or from the middle of that method's gap. A real contact sets another Fermi level, and each eV higher adds the charge × 1 eV, so a negative energy needn't mean that the metal dissolves. A charge is the whole cell's, and needn't be the guest's oxidation state. Its images are corrected by Kumagai and Oba's scheme. Charges from −1 to +3 were tried. A learned potential relaxed over 100 starts in a cell, in its voids and its bonds, and at each charge r²SCAN relaxed the lowest few and some others. In cell 1 r²SCAN also started from low sites found there for Cu and Ir. In cell 2 r²SCAN also started from low sites found there for Mo and Co. The guest replaces no atom, so a slow reaction with the film could end lower. A charge has values only if r²SCAN leaves no loose electron, hole or spin in the film in at least half of the cells, though the film's own bonds may take up or give a pair of electrons. A level under 0 or over the gap lies in a band. Two of the film's atoms count as bonded up to 0.33 Å over their covalent radii's sum, unless both are Si, Ge, B or P and they share two or more N, O or C neighbours. A bond is listed as broken or made only if their distance also changes by over 0.5 Å, and a metal's contacts with metals, Si or Ge aren't listed.", "stablest_charge_at_mid-gap": {"r²SCAN": "+1", "r²SCAN+rVV10": "+1", "PBEsol": "0", "HSE06": "+2", "DD-PBE0": "+2"}, "its_mean_energy_of_solution_eV": {"from_its_crystal": {"r²SCAN": 0.93, "r²SCAN+rVV10": 0.79, "PBEsol": 1.29}, "from_the_free_atom": {"r²SCAN": -3.66, "r²SCAN+rVV10": -4.06, "PBEsol": -4.17, "HSE06": -3.35, "DD-PBE0": -3.36}}, "references'_moments_μB": {"the_free_atom": 2.0, "an_atom_of_its_crystal": {"r²SCAN": 0.7, "r²SCAN+rVV10": 0.7, "PBEsol": 0.6}}, "mean_charge_levels_over_the_valence_edge_eV": {"r²SCAN": {"+3/+2": 0.57, "+2/+1": 1.93, "+1/0": 2.63, "0/−1": 3.74}, "r²SCAN+rVV10": {"+3/+2": 0.57, "+2/+1": 1.92, "+1/0": 2.63, "0/−1": 3.72}, "PBEsol": {"+3/+2": 0.6, "+2/+1": 1.39, "+1/0": 1.67, "0/−1": 3.43}, "HSE06": {"+3/+2": 0.93, "+2/+1": 2.84, "+1/0": 3.61, "0/−1": 4.6}, "DD-PBE0": {"+3/+2": 1.27, "+2/+1": 3.13, "+1/0": 3.93, "0/−1": 4.93}}, "methods_agree_on": {"the_stablest_charge": false, "the_sign_from_its_crystal": true, "the_sign_from_the_free_atom": true}, "by_charge": {"−1": {"mean_from_its_crystal_eV": {"r²SCAN": 3.2, "r²SCAN+rVV10": 3.11, "PBEsol": 2.92}, "mean_from_the_free_atom_eV": {"r²SCAN": -1.39, "r²SCAN+rVV10": -1.74, "PBEsol": -2.54, "HSE06": -0.08, "DD-PBE0": -0.13}, "r²SCAN_lowest_sites": {"cell 1": {"from_its_crystal_eV": 3.32, "charge_correction_in_that_eV": 0.08, "film's_bonds_changed": "none", "guest's_Bader_charge_e": -0.11, "cell's_moment_μB": 1.0, "guest's_Hirshfeld_moment_μB": 0.05}, "cell 2": {"charge_correction_in_that_eV": 0.03, "film's_bonds_changed": {"broken": {"Hf–O": 1, "La–O": 11}, "made": {"Hf–O": 2, "La–O": 10}}, "neighbours_Å": "O 1.78, O 1.83, La 2.80, La 2.94, La 3.40", "guest's_Bader_charge_e": -0.09, "cell's_moment_μB": 1.0, "guest's_Hirshfeld_moment_μB": 0.08, "highest_filled_level": {"over_the_film's_valence_edge_eV": 3.29, "share_on_the_guest": 0.25}}}}, "0": {"mean_from_its_crystal_eV": {"r²SCAN": 1.51, "r²SCAN+rVV10": 1.41, "PBEsol": 1.29}, "mean_from_the_free_atom_eV": {"r²SCAN": -3.08, "r²SCAN+rVV10": -3.44, "PBEsol": -4.17, "HSE06": -2.09, "DD-PBE0": -2.14}, "r²SCAN_lowest_sites": {"cell 1": {"from_its_crystal_eV": 1.53, "film's_bonds_changed": "none", "neighbours_Å": "O 1.79, O 1.90, La 2.78", "guest's_Bader_charge_e": 0.12, "cell's_moment_μB": 0, "highest_filled_level": {"over_the_film's_valence_edge_eV": 1.84, "share_on_the_guest": 0.82}}, "cell 2": {"film's_bonds_changed": {"broken": {"Hf–O": 1, "La–O": 6}, "made": {"Hf–O": 2, "La–O": 7}}, "guest's_Bader_charge_e": 0.16, "cell's_moment_μB": 0, "highest_filled_level": {"over_the_film's_valence_edge_eV": 1.93, "share_on_the_guest": 0.79}}}}, "+1": {"mean_from_its_crystal_eV": {"r²SCAN": 0.93, "r²SCAN+rVV10": 0.79, "PBEsol": 1.41}, "mean_from_the_free_atom_eV": {"r²SCAN": -3.66, "r²SCAN+rVV10": -4.06, "PBEsol": -4.05, "HSE06": -3.1, "DD-PBE0": -3.15}, "r²SCAN_lowest_sites": {"cell 1": {"from_its_crystal_eV": 0.95, "charge_correction_in_that_eV": 0.07, "film's_bonds_changed": "none", "neighbours_Å": "O 1.91, O 2.03, O 2.05, O 2.39, La 2.94", "guest's_Bader_charge_e": 0.67, "cell's_moment_μB": 1.0, "guest's_Hirshfeld_moment_μB": 0.91, "highest_filled_level": {"over_the_film's_valence_edge_eV": 1.48, "share_on_the_guest": 0.83}, "lowest_empty_level": {"over_the_film's_valence_edge_eV": 3.85, "share_on_the_guest": 0.64}}, "cell 2": {"charge_correction_in_that_eV": 0.01, "film's_bonds_changed": {"broken": {"Hf–O": 2, "La–O": 17}, "made": {"Hf–O": 1, "La–O": 17}}, "neighbours_Å": "O 1.88, O 1.97, O 2.06, La 3.19", "guest's_Bader_charge_e": 0.64, "cell's_moment_μB": 1.0, "guest's_Hirshfeld_moment_μB": 0.93, "highest_filled_level": {"over_the_film's_valence_edge_eV": 1.66, "share_on_the_guest": 0.85}, "lowest_empty_level": {"over_the_film's_valence_edge_eV": 3.56, "share_on_the_guest": 0.69}}}}, "+3": {"mean_from_its_crystal_eV": {"r²SCAN": 2.54, "r²SCAN+rVV10": 2.34, "PBEsol": 3.02}, "mean_from_the_free_atom_eV": {"r²SCAN": -2.05, "r²SCAN+rVV10": -2.51, "PBEsol": -2.44, "HSE06": -1.68, "DD-PBE0": -1.71}, "r²SCAN_lowest_sites": {"cell 1": {"from_its_crystal_eV": 2.08, "charge_correction_in_that_eV": 0.54, "film's_bonds_changed": {"broken": {"Hf–O": 1, "La–O": 2}, "made": {"La–O": 2}}, "neighbours_Å": "O 1.80, O 1.81, O 1.86, O 1.87", "guest's_Bader_charge_e": 1.39, "cell's_moment_μB": 3.0, "guest's_Hirshfeld_moment_μB": 1.9, "highest_filled_level": {"over_the_film's_valence_edge_eV": -0.24, "share_on_the_guest": 0.26}, "lowest_empty_level": {"over_the_film's_valence_edge_eV": 1.14, "share_on_the_guest": 0.62}}, "cell 2": {"charge_correction_in_that_eV": 0.63, "film's_bonds_changed": {"broken": {"Hf–O": 1, "La–O": 10}, "made": {"Hf–O": 3, "La–O": 8}}, "neighbours_Å": "O 1.83, O 1.88, O 1.89, O 1.94", "guest's_Bader_charge_e": 1.42, "cell's_moment_μB": 3.0, "guest's_Hirshfeld_moment_μB": 1.92, "lowest_empty_level": {"over_the_film's_valence_edge_eV": 0.44, "share_on_the_guest": 0.6}}}}}, "doubts": ["Some of these results are doubtful; see the notes after them."], "notes_on_the_results": {"doubts": ["At charge −1 in cell 1, in HSE06 and DD-PBE0, much of the spin lies in the film, away from the guest.", "At charge −1 in cell 2, the film ends 0.08 eV lower in r²SCAN once the guest is taken out again, and that gain isn't counted.", "At charge 0 in cell 2, the film ends 0.08 eV lower in r²SCAN once the guest is taken out again, and that gain isn't counted.", "At charge +2 in cell 2, the film ends 0.08 eV lower in r²SCAN once the guest is taken out again, and that gain isn't counted.", "At charge +3 in cell 2, the film ends 0.08 eV lower in r²SCAN once the guest is taken out again, and that gain isn't counted."]}, "run_times": ["the guest's starting places, by geometry alone, 2 runs: 5 s each on 4 vCPUs (AMD EPYC 9755).", "relaxations with a learned potential, and not DFT, 20 runs (111 atoms): 6 to 17 s each on one shared H100.", "relaxations at each charge, in r²SCAN at the searches' cutoff, in our DFT code, 2 runs (111 atoms): 310 to 380 s each on one H100.", "relaxations at each charge, in r²SCAN at the searches' cutoff, in our DFT code, 11 runs (111 atoms): 951 to 4,056 s each on 4 vCPUs (AMD EPYC, AMD EPYC 9755).", "single points in r²SCAN, then r²SCAN+rVV10, then PBEsol, with the search for lower states, in our DFT code, 12 runs (110 to 111 atoms): 382 to 889 s each on 8 vCPUs (AMD EPYC 9755, Intel Xeon).", "single points in HSE06, then DD-PBE0, with the search for lower states, in our DFT code, 12 runs (110 to 111 atoms): 18 to 70 s each on one H100.", "relaxations of the film with the guest taken out, in r²SCAN at the searches' cutoff, in our DFT code, 6 runs (110 atoms): 179 to 1,183 s each on 4 vCPUs (AMD EPYC 9755).", "single points in r²SCAN, with the search for lower states, in our DFT code, 6 runs (110 atoms): 118 to 803 s each on 8 vCPUs (AMD EPYC 9755).", "the free atom in r²SCAN, in our DFT code (1 atoms): 366 s on 8 vCPUs (AMD EPYC).", "the free atom in r²SCAN+rVV10, in our DFT code (1 atoms): 402 s on 8 vCPUs (AMD EPYC).", "the free atom in PBEsol, in our DFT code (1 atoms): 344 s on 8 vCPUs (AMD EPYC).", "the free atom in HSE06, in our DFT code (1 atoms): 171 s on 8 vCPUs (AMD EPYC).", "the free atom in DD-PBE0, in our DFT code (1 atoms): 224 s on 8 vCPUs (AMD EPYC).", "the guest's own crystal, relaxed in r²SCAN, in our DFT code (1 atoms): 9 s on 8 vCPUs (AMD EPYC).", "the guest's own crystal, relaxed in r²SCAN+rVV10, in our DFT code (1 atoms): 8 s on 8 vCPUs (AMD EPYC).", "the guest's own crystal, relaxed in PBEsol, in our DFT code (1 atoms): 8 s on 8 vCPUs (AMD EPYC)."]}